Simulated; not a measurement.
{"formula": "TiNbSn2Sb2", "space_group": "P4mm", "property": "optical response and colour of a metal", "method": {"name": "r²SCAN", "program": "dft", "known_error": "In our tests on 21 metals, its reflectance near 633 nm missed the measured one by 4 percentage points in the median, but by 19 to 28 in copper, TiN and AuAl₂, and in an earlier test by 38 in VN."}, "notes": ["The spectrum is that of independent particles, without local fields or spin–orbit coupling. The free electrons' damping isn't calculated, but taken as 0.1 eV. The transitions between bands are smeared by 0.1 eV, and their lifetimes, which would smooth peaks and dips, are left out.", "A reflectance is a flat surface's at normal incidence, and the colour is that of its mirror reflection in daylight. They and ε are means over polarisations. The film is free-standing and has that mean ε, and the sunlight is AM1.5G. The sphere is far smaller than the wavelength, and a value for a range is a mean over photon energy.", "The lowest plasmon is taken as the first energy at which ε₁ rises through zero with an ε₂ under 2, or under 5 if that zero is sharp. The strongest peak of energy loss can lie far higher. Over 8 eV ε₁ often grazes zero, so the plasmon can be many eV wide, and another zero could have counted. Its energy hasn't been tested against measurement.", "The remaining notes are on the crystal's structure and ground state.", "r²SCAN puts grey tin, the reference for Sn, about 0.1 eV per atom too far below white tin, the metal (against the real difference in Mehl et al., arXiv:2010.07168). So a metal's formation energy can be about 0.1 eV too high for each Sn atom, as our fit to measured intermetallics also finds, with a wide scatter. That changes its energy above the hull only where elemental Sn is a competing phase."], "values": {"unscreened_plasma_energy_of_free_electrons_eV": 2.62, "least_unscreened_plasma_energy_over_polarisations_eV": 1.41, "polarisation_of_plasmon_and_onset": "across c", "lowest_plasmon_eV": 16.64, "interband_onset_eV": null, "reflectance_percent": {"450 nm": 55, "550 nm": 51, "633 nm": 51, "650 nm": 51}, "permittivity_at_633_nm": {"ε1": 19, "ε2": 23}, "interband_ε2": {"0.5 eV": 36, "0.75 eV": 20, "1 eV": 18, "1.25 eV": 14, "1.5 eV": 17, "2 eV": 23, "3 eV": 30, "5 eV": 13}, "colour_CIELAB": {"L*": 77, "a*": 1, "b*": -3, "C*": 3}, "sunlight_absorbed_by_an_opaque_piece_percent": 49, "daylight_through_a_10_nm_film_percent": 17, "width_of_hyperbolic_range_eV": 0.0, "absorption_of_a_small_sphere_in_water_um2_per_um3": {"400 to 700 nm": 6.9, "700 to 1350 nm": 3.2}, "mean_interband_ε2_from_800_to_2500_nm": 19}, "structure": {"cell": {"a": 3.949, "c": 8.426}, "sites": [["Ti", "1a", 0, 0, 0], ["Nb", "1b", 0.5, 0.5, 0.4733], ["Sn", "2c", 0.5, 0, 0.7369], ["Sb", "1a", 0, 0, 0.3443], ["Sb", "1b", 0.5, 0.5, 0.1213]], "relaxed_in": "r²SCAN", "starting_structure": "a calculated one from the Open Quantum Materials Database"}, "ground_state": {"method": "r²SCAN", "program": "dft", "energy_above_hull_meV_per_atom": 96, "magnetic_order": "none"}, "notes_on_the_results": {"notes": ["The free electrons' plasma energy is 2.62 eV (3.0 across c and 1.4 along c). The plasmon is given for light polarised across c, where the crystal conducts best. That polarisation's ε₁ first rises through zero at 0.70 eV, but with an ε₂ of 26 that is too damped to count as a plasmon. The lowest zero that is sharp, or has little loss, is the plasmon at 16.64 eV.", "Up to 8 eV, the mean ε₂ of the transitions between bands has a local peak of 30 at 2.9 eV. For light polarised across c, the ε₂ of the transitions between bands is already over 1 at 0.3 eV, the lowest energy that is looked at, so no onset is given. A clear window, in which it stays under 1 just above the plasmon, is looked for only where the plasmon lies under 5 eV.", "At 633 nm, depending on the polarisation, it reflects 50% across c and 54% along c, a contrast of 4 points.", "Between 0.5 and 5 eV, a small sphere of it in water absorbs with its most prominent peak at 1.04 eV, where its cross-section for each volume is 3.6 μm² per μm³ and ε is 11 + 15i for the polarisation that absorbs most. By 5 eV that cross-section has risen further, to 36. The sphere's plasmon needs ε₁ near −3.5 and a small ε₂.", "From 0.3 eV, the lowest energy that is looked at, to 0.70 eV, ε₁ is negative for one polarisation and positive for another, and that is the widest of several such stretches. But to count as hyperbolic it has to be larger in size than ε₂ in both, and no such range is 0.05 eV wide. Within that stretch it comes nearest at 0.30 eV, where ε is −42 + 62i across c and 31 + 34i along c."]}, "run_times": {"this_property": ["r²SCAN single point with independent-particle optics (6 atoms, 486 k-points, 90 bands, k·p interpolation between the k-points): 68 s on 4 vCPUs (Intel Xeon)."]}}